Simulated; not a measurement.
{"formula": "TlPF6", "space_group": "R-3m", "property": "band gap", "method": {"name": "HSE06, without phonons or spin–orbit coupling, but for the values that name the coupling", "program": "dft", "known_error": "In our tests on ten halides of Tl or Pb, HSE06 without spin–orbit coupling missed the measured gap by 0.3 eV on average, either way."}, "notes": ["The change that spin–orbit coupling makes to the gap is from HSE06 made self-consistent with it.", "In our tests on five halides of Tl or Pb, HSE06's gap with the coupling was 0.4 to 1.0 eV narrower than the measured one.", "Coordinates of k are in the reciprocal axes of the conventional cell."], "structure": {"cell": {"a": 5.356, "c": 14.43}, "sites": [["Tl", "3a", 0, 0, 0], ["P", "3b", 0, 0, 0.5], ["F", "18h", 0.1425, 0.8575, 0.4353]], "relaxed_in": "r²SCAN", "starting_structure": "a calculated one from the Materials Project"}, "values": {"band_gap_eV": 7.16, "gap_type": "indirect", "valence_top_at": "zone-boundary point k = (0.5, 0, 0.5)", "conduction_bottom_at": "zone-boundary point k = (0, 0, 1.5)", "least_direct_gap_eV": 7.52, "least_direct_gap_at": "zone-boundary point k = (0, 0, 1.5)", "band_gap_with_spin_orbit_eV": 6.83, "least_direct_gap_with_spin_orbit_eV": 7.14}, "ground_state": {"method": "r²SCAN", "program": "dft", "energy_above_hull_meV_per_atom": 0, "band_gap_eV": 6.4, "band_gap_with_spin_orbit_eV": 6.03, "magnetic_order": "none"}, "run_times": {"this_property": ["HSE06 single point with band energies, 2 runs (8 atoms, bands at 2 k-points): 4 s (3×3×3 k-mesh) and 8 s (50 k-points) on 16 vCPUs.", "HSE06+SOC single point with band energies (8 atoms, 3×3×3 k-mesh, bands at 2 k-points): 16 s on 16 vCPUs (AMD EPYC).", "Together these used 7.5 vCPU-minutes."]}}